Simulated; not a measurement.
{"formula": "HfZrO4", "space_group": "P-1", "property": "a dopant's or impurity's charge states, levels and formation energy", "of": {"defect": "Na on Zr's site"}, "series": ["Guests on Zr's site in HfZrO4 (P-1)", "Na on Zr's site in different crystals"], "results": {"r²SCAN": {"method": {"name": "r²SCAN supercell at one k-point, searched from several starting structures in PBEsol, corrected for its size, and set against HSE06's band edges, with the energies of the states that are stable or nearly so from a larger supercell of 144 atoms", "program": "VASP 6.6.1 for the supercells and the alignment of the band edges, and our DFT code for the host's permittivities, gap in HSE06 and competing phases, with our own scripts for the search, the relaxations and the size correction", "known_error": "As it's run here, against 16 measured levels of s and p elements on a site (12 in Si or Ge), this method was 0.09 eV off on average, or 7% of the gap (34% at worst), where guessing mid-gap is 31% off. That passed our mark. It gave no value for 2 more. The tests of the method as it's run here weren't blind: the calculation, and our rules for which values count, were refined after results on those cases had been seen, though nothing was fitted to them. Localised holes have come out as much as 0.8 eV too deep, which for Zn in Ga₂O₃ was 108% of the measured depth. Formation energies were checked only for 8 interstitial 3d metals in Si, and were 0.43 eV (16%) from measured ones on average, and mostly too low.", "formation_energies": "They are VASP's, all raised by 0.07 eV, which is our DFT code's difference from it on single points at a charge of −3, each with its own elements. That is because VASP's PAW files here are lighter."}, "values": {"host_band_gap_in_HSE06_eV": 5.38, "stable_charges": null, "transition_levels": [{"charges": "0/-1", "above_valence_band_eV": null, "below_conduction_band_eV": null}, {"charges": "-1/-2", "rests_on": "the carrier's orbital in the distorted cell without it, which avoids self-interaction", "above_valence_band_eV": 1.42, "below_conduction_band_eV": 3.96}, {"charges": "-2/-3", "rests_on": "the carrier's orbital in the distorted cell without it, which avoids self-interaction", "above_valence_band_eV": 1.58, "below_conduction_band_eV": 3.79, "kind": "hole localised at the defect"}], "formation_energy_with_fermi_level_at_valence_band_top_eV": {"0": null, "-1": 6.02, "-2": 7.45, "-3": 9.03}, "formation_energy_with_fermi_level_in_mid_gap_eV": 0.96, "growth_for_these_energies": {"favours_the_defect": "most", "chemical_potentials_from_elements_at_0_K_eV": {"Na": -2.29, "Zr": -9.04}, "in_equilibrium_with": ["O₂ gas at 1000 K and 1 bar", "solid Na₂HfO₃ (structure by analogy)", "solid ZrO₂ from the Materials Project", "solid HfO₂ from the Materials Project"]}, "unpaired_electrons": {"-1": 0, "-2": 1, "-3": 0}, "capture_of_a_carrier": {"charge_before": -2, "captures": "electron", "zero_phonon_line_eV": 3.79, "relaxation_energy_eV": 1.34, "mean_phonon_energy_meV": 59, "huang_rhys_factor": 22.8, "classical_barrier_to_nonradiative_capture_eV": 1.13, "emission_peak_if_radiative_eV": 2.46, "emission_width_at_300_K_eV": 0.73}}, "bader_charges": {"method": "Bader's partition of r²SCAN's density in our DFT code, on VASP's structures and spins, in units of e. They are usually much smaller than formal charges.", "by_the_cell's_charge": {"+1": {"guest": 0.86, "atom_that_it_replaces": 2.69, "nearest_neighbours": [{"element": "O", "count": 5, "mean_charge": -1.12, "in_the_perfect_crystal": -1.37}]}, "−1": {"guest": 0.87, "atom_that_it_replaces": 2.69, "nearest_neighbours": [{"element": "O", "count": 7, "mean_charge": -1.17, "in_the_perfect_crystal": -1.36}]}, "−3": {"guest": 0.87, "atom_that_it_replaces": 2.69, "nearest_neighbours": [{"element": "O", "count": 7, "mean_charge": -1.34, "in_the_perfect_crystal": -1.36}]}}}, "second_code": {"method": "Our DFT code repeated the stable states in r²SCAN as single points on VASP's structures and spins, with its own PAW files and its own energies of the elements. It then searched each for a lower electronic state, with the spin free and the atoms held. The structures, the band edges, any change in a larger supercell and any hydrogen-like estimate are taken from the first calculation, so those aren't checked. For a localised carrier only the closed shell at its structure was repeated, since its energy is taken from that.", "levels_above_valence_band": {"(−1/−2)": {"VASP_eV": 1.42, "dft_eV": 1.45, "difference_as_percent_of_the_gap": 0.6}, "(−2/−3)": {"VASP_eV": 1.58, "dft_eV": 1.56, "difference_as_percent_of_the_gap": -0.5}}, "formation_energy_from_the_elements_in_mid_gap": {"VASP_eV": 7.64, "dft_eV": 7.72, "difference_as_percent": 0.9}, "search_by_charge": {"+1": "It found no state more than 0.05 eV lower.", "−1": "It found no state more than 0.05 eV lower.", "−3": "It found no state more than 0.05 eV lower."}}}, "HSE06": {"method": {"name": "HSE06 supercell at one k-point, with the atoms relaxed from where r²SCAN left them after a search in PBEsol, and from its own state with a further hole, and corrected for its size, with r²SCAN's changes of energy in a larger supercell of 144 atoms", "program": "Our DFT code, after the semilocal runs in VASP 6.6.1, with our own scripts for the search, the relaxations and the size correction", "known_error": "As it's run here, against 18 measured levels of s and p elements on a site (13 in Si or Ge), this method was 0.08 eV off on average, or 9% of the gap (36% at worst), and mostly too high, where guessing mid-gap is 32% off. That passed our mark. The tests of the method as it's run here weren't blind: the calculation, and our rules for which values count, were refined after results on those cases had been seen, though nothing was fitted to them. It usually binds a localised hole less deeply than the study in r²SCAN does."}, "values": {"host_band_gap_eV": 5.45, "stable_charges": [1, 0, -1, -3], "transition_levels": [{"charges": "+1/0", "above_valence_band_eV": 0.73, "below_conduction_band_eV": 4.72}, {"charges": "0/-1", "above_valence_band_eV": 1.51, "below_conduction_band_eV": 3.94}, {"charges": "-1/-3", "above_valence_band_eV": 1.62, "below_conduction_band_eV": 3.83}], "further_charges_may_be_stable": true}}, "DD-RSH-CAM": {"method": {"name": "DD-RSH-CAM supercell at one k-point, with the atoms relaxed from where r²SCAN left them after a search in PBEsol, and from its own state with a further hole, and corrected for its size, with r²SCAN's changes of energy in a larger supercell of 144 atoms", "program": "Our DFT code, after the semilocal runs in VASP 6.6.1, with our own scripts for the search, the relaxations and the size correction", "known_error": "As it's run here, against 16 measured levels of s and p elements on a site (13 in Si or Ge), this method was 0.10 eV off on average, or 10% of the gap (42% at worst), and mostly too high, where guessing mid-gap is 31% off. That passed our mark. It gave no value for 2 more. The tests of the method as it's run here weren't blind: the calculation, and our rules for which values count, were refined after results on those cases had been seen, though nothing was fitted to them. Localised holes have come out over 1 eV too deep, which for Li in MgO is over 150% of the measured depth."}, "values": {"host_band_gap_eV": 6.53, "stable_charges": [1, 0, -1, -3], "further_charges_may_be_stable": true, "transition_levels": [{"charges": "+1/0", "above_valence_band_eV": 1.48, "below_conduction_band_eV": 5.05}, {"charges": "0/-1", "above_valence_band_eV": 2.29, "below_conduction_band_eV": 4.24}, {"charges": "-1/-3", "above_valence_band_eV": 2.36, "below_conduction_band_eV": 4.17}]}}}, "agreement": "The functionals HSE06 and DD-RSH-CAM agree that this defect can turn positive (a donor level) or negative (an acceptor level), and that it is stable at a charge of +1, 0, −1 and −3. A level counts here however deep it is, and needn't dope the crystal. Further charges may be stable in each. The defect has no settled list of charges in r²SCAN. Of the levels that can be compared, (+1/0) differs most: HSE06 and DD-RSH-CAM put it 13% and 23% of the way up their gaps, and differ by 10% of the gap. Levels that aren't settled in r²SCAN are left out of this comparison, and may differ more. These results aren't independent: the hybrids start from r²SCAN's structures and spins, from each other's, or from their own with a further hole, and try no other charge, and r²SCAN takes HSE06's band edges.", "formation_energy_from_the_elements_in_mid_gap": {"about": "The guest comes from its element at 0 K, and any atom that it replaces returns to its own, so no compound limits their chemical potentials. The Fermi level is in the middle of HSE06's gap, and each method has its own lowest charge there. The elements have r²SCAN's structures and magnetic orders in each method, but for weak moments and moves worth under 0.05 eV, and any change that r²SCAN found in a larger supercell is added in each, unless the notes on HSE06 say otherwise. Unless it's noted otherwise, the r²SCAN and rev-vdW-DF2 values are VASP's, shifted by our DFT code's difference from it on single points in r²SCAN. The HSE06 value comes from the same code and supercells as its levels, with no dispersion forces. The rev-vdW-DF2 value comes from single points in VASP on r²SCAN's structures and spins, at each charge within 0.5 eV of the lowest in r²SCAN. HSE06's and rev-vdW-DF2's formation energies haven't been checked against measurements. HSE06's value rests on elemental Zr, and a hybrid is poorly suited to a metal with partly filled d bands.", "r²SCAN": {"program": "VASP, shifted towards our DFT code", "charge": -3, "energy_eV": 7.72}, "HSE06": {"program": "our DFT code", "charge": -3, "energy_eV": 7.89, "by_charge_with_fermi_level_at_valence_band_top_eV": {"+1": 10.58, "0": 11.31, "−1": 12.83, "−3": 16.07}}, "rev-vdW-DF2": {"program": "VASP, shifted towards our DFT code", "charge": -3, "energy_eV": 7.27}, "agreement": {"on_the_sign": "they agree", "spread_eV": 0.62, "spread_as_percent_of_the_mean_size": 8}}, "explaining_quantities": {"about": "These are for the first supercell, and the charges that came out stable, except those whose energy is only an estimate. Each functional relaxes from the last one's structure, and stops once it's predicted to gain under 8 meV more (16 in r²SCAN, after its first step), so distances may be a few hundredths of an Å off its own minimum, or still the last one's. One k-point can split bonds that should be equal, by as much as 6% for a soft centre in a narrow gap, and so a splitting of that size doesn't show a real distortion. A guest's move off its site may be false too. Orbitals are Kohn–Sham ones at the supercell's one k-point, which misses the band edges, and count from that functional's own valence-band top with no correction for the cell's charge, so they aren't transition levels. The nearest atoms needn't all be bonded.", "host_band_edges_on_r²SCAN's_structure_with_the_mean_potentials_aligned": {"r²SCAN": {"valence_band_top_eV": 0.0, "conduction_band_bottom_eV": 4.29}, "HSE06": {"valence_band_top_eV": -0.7, "conduction_band_bottom_eV": 4.68}}, "host_static_permittivity_in_r²SCAN_principal_values": [15.5, 19.6, 21.4], "r²SCAN": {"moments_and_shares": "within VASP's atomic spheres", "nearest_atoms_of_the_replaced_atom_Å": {"O": [2.06, 2.07, 2.15, 2.16, 2.18, 2.26, 2.27]}, "by_charge": {"+1": {"is_settled": false, "nearest_atoms_Å": {"O": [2.05, 2.09, 2.15, 2.16, 2.17, 2.56, 2.58]}, "guest_off_its_site_Å": 0.71, "largest_move_of_a_host_atom_Å": 1.46, "the_cell's_moment_μB": 0, "highest_filled_orbital": {"eV": -0.08, "percent_on_the_guest": 0}, "lowest_empty_orbital": {"eV": 3.05, "percent_on_the_guest": 0}}, "-1": {"is_settled": false, "nearest_atoms_Å": {"O": [2.18, 2.21, 2.21, 2.29, 2.31, 2.38, 2.41]}, "guest_off_its_site_Å": 0.21, "largest_move_of_a_host_atom_Å": 0.91, "the_cell's_moment_μB": 0, "highest_filled_orbital": {"eV": 0.33, "percent_on_the_guest": 0}, "lowest_empty_orbital": {"eV": 3.92, "percent_on_the_guest": 0}}, "-2": {"is_settled": false, "nearest_atoms_Å": {"O": [2.21, 2.27, 2.3, 2.34, 2.35, 2.38, 2.44]}, "guest_off_its_site_Å": 0.06, "largest_move_of_a_host_atom_Å": 0.35, "percent_of_the_trapped_carrier_on_the_guest": 1}, "-3": {"is_settled": false, "no_atom_moved_in_this_functional": true, "nearest_atoms_Å": {"O": [2.19, 2.21, 2.28, 2.33, 2.36, 2.39, 2.46]}, "guest_off_its_site_Å": 0.07, "largest_move_of_a_host_atom_Å": 0.19, "the_cell's_moment_μB": 0, "highest_filled_orbital": {"eV": 0.1, "percent_on_the_guest": 0}, "lowest_empty_orbital": {"eV": 4.54, "percent_on_the_guest": 0}}}}, "HSE06": {"moments_and_shares": "Hirshfeld's and Voronoi's, in our DFT code", "nearest_atoms_of_the_replaced_atom_Å": {"O": [2.05, 2.06, 2.14, 2.16, 2.17, 2.26, 2.27]}, "by_charge": {"+1": {"nearest_atoms_Å": {"O": [2.05, 2.1, 2.16, 2.17, 2.18, 2.54, 2.54]}, "guest_off_its_site_Å": 0.68, "largest_move_of_a_host_atom_Å": 1.47, "the_cell's_moment_μB": 0, "highest_filled_orbital": {"eV": -0.07, "percent_on_the_guest": 0}, "lowest_empty_orbital": {"eV": 5.31, "percent_on_the_guest": 0}}, "0": {"nearest_atoms_Å": {"O": [2.15, 2.2, 2.26, 2.3, 2.35, 2.41, 2.41]}, "guest_off_its_site_Å": 0.28, "largest_move_of_a_host_atom_Å": 1.06, "the_cell's_moment_μB": 1, "moment_on_the_guest_μB": 0.01, "highest_filled_orbital": {"eV": -0.05, "percent_on_the_guest": 0}, "lowest_empty_orbital": {"eV": 2.46, "percent_on_the_guest": 1}}, "-1": {"nearest_atoms_Å": {"O": [2.19, 2.2, 2.21, 2.3, 2.32, 2.39, 2.41]}, "guest_off_its_site_Å": 0.21, "largest_move_of_a_host_atom_Å": 0.94, "the_cell's_moment_μB": 0, "highest_filled_orbital": {"eV": 0.37, "percent_on_the_guest": 1}, "lowest_empty_orbital": {"eV": 5.5, "percent_on_the_guest": 0}}, "-3": {"nearest_atoms_Å": {"O": [2.19, 2.21, 2.28, 2.33, 2.37, 2.39, 2.46]}, "guest_off_its_site_Å": 0.07, "largest_move_of_a_host_atom_Å": 0.2, "the_cell's_moment_μB": 0, "highest_filled_orbital": {"eV": 0.06, "percent_on_the_guest": 0}, "lowest_empty_orbital": {"eV": 5.7, "percent_on_the_guest": 0}}}}, "DD-RSH-CAM": {"moments_and_shares": "Hirshfeld's and Voronoi's, in our DFT code", "nearest_atoms_of_the_replaced_atom_Å": {"O": [2.05, 2.06, 2.13, 2.15, 2.16, 2.26, 2.28]}, "by_charge": {"+1": {"nearest_atoms_Å": {"O": [2.05, 2.1, 2.16, 2.17, 2.19, 2.54, 2.58]}, "guest_off_its_site_Å": 0.67, "largest_move_of_a_host_atom_Å": 1.52, "the_cell's_moment_μB": 0, "highest_filled_orbital": {"eV": -0.07, "percent_on_the_guest": 0}, "lowest_empty_orbital": {"eV": 6.55, "percent_on_the_guest": 0}}, "0": {"nearest_atoms_Å": {"O": [2.15, 2.21, 2.26, 2.29, 2.37, 2.41, 2.43]}, "guest_off_its_site_Å": 0.29, "largest_move_of_a_host_atom_Å": 1.08, "the_cell's_moment_μB": 1, "moment_on_the_guest_μB": 0.01, "highest_filled_orbital": {"eV": -0.05, "percent_on_the_guest": 0}, "lowest_empty_orbital": {"eV": 3.96, "percent_on_the_guest": 2}}, "-1": {"nearest_atoms_Å": {"O": [2.19, 2.2, 2.21, 2.31, 2.33, 2.41, 2.41]}, "guest_off_its_site_Å": 0.22, "largest_move_of_a_host_atom_Å": 0.94, "the_cell's_moment_μB": 0, "highest_filled_orbital": {"eV": 0.33, "percent_on_the_guest": 1}, "lowest_empty_orbital": {"eV": 6.66, "percent_on_the_guest": 0}}, "-3": {"nearest_atoms_Å": {"O": [2.19, 2.22, 2.29, 2.33, 2.39, 2.4, 2.47]}, "guest_off_its_site_Å": 0.07, "largest_move_of_a_host_atom_Å": 0.2, "the_cell's_moment_μB": 0, "highest_filled_orbital": {"eV": 0.08, "percent_on_the_guest": 0}, "lowest_empty_orbital": {"eV": 6.79, "percent_on_the_guest": 0}}}}}, "structure": {"host": {"relaxed_in": "r²SCAN", "relaxed_by": "our DFT code", "cell": {"a": 5.133, "b": 5.204, "c": 5.312, "alpha": 89.89, "beta": 80.57, "gamma": 89.85}, "sites": [["Hf", "2i", 0.2229, 0.4587, 0.2084], ["Zr", "2i", 0.2246, 0.0427, 0.7095], ["O", "2i", 0.0505, 0.7554, 0.9784], ["O", "2i", 0.052, 0.7403, 0.4782], ["O", "2i", 0.4289, 0.167, 0.3435], ["O", "2i", 0.4318, 0.3345, 0.8447]], "starting_structure": "an ordered model of a disordered alloy, made by putting other elements into a structure from the Materials Project or the Crystallography Open Database and relaxing it with the learned potential PET-OMat"}, "defect_in_r²SCAN": {"supercell_vectors_Å": [[-6.006, 5.199, -5.218], [-6.042, -5.209, -5.214], [-3.35, 0.023, 10.493]], "the_16_nearest_atoms_from_the_guest_by_charge_Å": {"+1, not settled": [["O", 1.95, 0.38, -0.49], ["O", -0.08, -1.52, 1.44], ["O", -1.08, 1.37, -1.24], ["O", -0.51, 1.28, 1.66], ["O", -0.57, -1.58, -1.37], ["O", 2.03, 1.51, 0.37], ["O", 1.55, 0.81, -1.89], ["Hf", -1.54, -2.51, 0.34], ["O", -2.77, -1.02, -0.41], ["Hf", -1.52, 2.68, 0.33], ["Zr", -2.05, -0.39, -2.29], ["Zr", -1.06, -0.34, 2.95], ["Hf", 0.16, 2.33, -2.67], ["Hf", 1.04, 2.28, 2.57], ["O", -3.24, 1.58, 0.68], ["O", -2.39, -1.75, 2.2]], "-1, not settled": [["O", -0.66, -1.44, 1.5], ["O", 1.23, 1.82, -0.22], ["O", 1.96, -0.95, -0.35], ["O", -1.15, -1.48, -1.31], ["O", 1.11, 1.24, -1.6], ["O", -1.01, 1.33, 1.7], ["O", -1.62, 1.36, -1.14], ["Hf", -2.13, -2.4, 0.4], ["Zr", 2.59, -0.3, -2.14], ["Hf", -2.05, 2.71, 0.38], ["Zr", -1.66, -0.26, 2.99], ["Zr", -2.62, -0.28, -2.24], ["Hf", -0.43, 2.37, -2.59], ["O", -3.4, -0.98, -0.38], ["Hf", 0.43, 2.38, 2.69], ["O", 1.27, -1.65, -2.97]], "-2, not settled": [["O", 1.22, 1.68, 0.74], ["O", -0.69, -1.53, 1.52], ["O", 0.75, 0.68, -2.07], ["O", 2.1, -0.99, -0.27], ["O", -1.16, -1.63, -1.23], ["O", -1.7, 1.27, -1.08], ["O", -1.21, 1.2, 1.74], ["Zr", 2.41, -0.33, -2.26], ["Hf", -2.18, -2.53, 0.46], ["Hf", -2.15, 2.57, 0.43], ["Zr", -2.61, -0.39, -2.13], ["Hf", 0.49, 2.19, 2.55], ["Hf", -0.42, 2.18, -2.59], ["Zr", -1.73, -0.37, 3.02], ["O", -3.39, -1.02, -0.22], ["O", 1.28, -1.94, -2.89]], "-3, not settled": [["O", 1.87, -1.09, -0.32], ["O", 1.22, 1.67, 0.76], ["O", -0.72, -1.53, 1.53], ["O", 0.77, 0.76, -2.07], ["O", -1.19, -1.62, -1.24], ["O", -1.71, 1.28, -1.08], ["O", -1.22, 1.21, 1.76], ["Zr", 2.39, -0.38, -2.14], ["Hf", -2.2, -2.51, 0.46], ["Hf", -2.15, 2.59, 0.43], ["Hf", 0.48, 2.2, 2.56], ["Zr", -2.62, -0.36, -2.15], ["Hf", -0.44, 2.19, -2.61], ["Zr", -1.75, -0.36, 3.03], ["O", -3.41, -1.01, -0.22], ["O", 1.24, -1.92, -2.92]]}}}, "notes": {"on all the methods": ["Charges from +1 to −3 were calculated, in a supercell of 72 atoms whose images lie 9.5 Å apart. There, at one mean-value k-point, away from Γ, VASP relaxed 101 defect structures with PBEsol, and then, with r²SCAN, the best at each charge that the defect held. A relaxation stops, often at its first step in the second functional, once it is predicted to gain under 4 meV more in the first or 8 meV in the second (16 after its first step), and that gain is counted. One that runs out of steps may have up to 50 meV left. The size correction (after Kumagai and Oba) uses a static permittivity of 16 to 21 by axis. Of the structures in PBEsol, 44 began from random distortions, at charges of +1, 0, −1, −2 and −3, and 31 of these came to no usable end. Where PBEsol left other forms near the best there, the lowest few were relaxed in r²SCAN too. Last, four in PBEsol began from the best structure of a nearby charge. That stage found no clearly lower state that is counted.", "This Na has no valence electron left to give once the defect's charge is −3, so at −1 and +1 the further holes are on the host's atoms.", "Only the nearest neighbours are listed, so longer bonds may be left out.", "Every value leaves out spin–orbit coupling, which in r²SCAN hardly changes the host's gap.", "The host was relaxed with its symmetry kept. On a coarser k-mesh that both codes took, VASP's gap with the supercell's PAW files differs from our DFT code's in HSE06 by −0.027 eV (−0.5%), and in DD-RSH-CAM by −0.047 eV (−0.7%). The conduction-band bottom is set by our DFT code's gap, so depths below it from VASP's cells would change by as much against VASP's own.", "DD-RSH-CAM's share of exact exchange comes from the electronic permittivity in r²SCAN, and wasn't made self-consistent. Fitted to the screening in the random-phase approximation on r²SCAN's bands, its inverse range is 1.49 Å⁻¹.", "The search can still miss a lower structure. In 91 settled defects of a random sample, twelve further random starting structures at each charge that they held lowered the least energy at some Fermi level by over 0.1 eV in 11, in r²SCAN's first supercell. The median of those falls was 0.4 eV (17% of the gap), and the largest 1.9 eV. Counting unstable charges too, 27 of 424 states fell by over 0.1 eV. This record's values include no such further random structures.", "To scale any error here, 0.1 eV is 1.9% of this crystal's gap in HSE06. The tests and other runs of ours that the methods' notes cite mostly used earlier builds of the programs."], "on r²SCAN": ["Aligned by the mean electrostatic potential, HSE06's valence-band top lies 0.70 eV below r²SCAN's, and its conduction-band bottom 0.39 eV above r²SCAN's, whose gap is 4.29 eV with the supercell's settings. Unless it is said below, a deep level stays put while those edges move, so its depth changes by that edge's shift.", "With r²SCAN, VASP also relaxed the states that are stable or nearly so in a larger supercell, of 144 atoms whose images lie 12.4 Å apart, and corrected them likewise. That changed their energies by +0.04 eV at +1, +0.10 eV at −1, +0.04 eV at −2, +0.01 eV at −2 with the hole trapped and +0.03 eV at −3. The results include those changes, while the structures and the relaxation that follows a capture are the first cell's. Any other charge takes the change of the nearest one that was repeated without a trapped carrier. Counting from the valence-band top, the first cell alone gave (+1/−1) unsettled at 0.89 eV; (−1/−2) at 1.51 eV; (−2/−3) at 1.57 eV.", "The level (0/−1) isn't settled: at a charge of 0, its hole might trap itself in so polar a crystal, and no distortion that would trap it was calculated. Whatever that state's energy, the charges +1 and −1 cross 0.92 eV above the valence-band top and 4.46 eV below the conduction-band bottom, so the acceptor level is at least that deep. At the level (−2/−3) the hole is localised on a single O (one with 1 Hf, 1 Na and 1 Zr neighbours). Its energy is taken from the orbital that it empties, in the distorted cell with that orbital filled, since r²SCAN would spread it out, and moves with the valence-band top from r²SCAN to HSE06.", "At a charge of −3, it has 7 O at 2.19 to 2.46 Å, where Zr had 7 O at 2.05 to 2.27 Å. At a charge of −1, it has 7 O at 2.18 to 2.41 Å, where Zr had 7 O at 2.05 to 2.27 Å, and one O atom has moved 0.9 Å off its site, and two O have formed a bond of 1.50 Å. At a charge of +1, it has 5 O at 2.05 to 2.17 Å, where Zr had 7 O at 2.05 to 2.27 Å (of which 2 O are now 2.57 Å away), and lies 0.7 Å off the site, and one O atom has moved 1.5 Å off its site, and two O have formed a bond of 1.42 Å. At a charge of −2 the defect has the localised hole. 60% of its orbital is on one O, with 23% on another O nearby. The first O's bond to Hf, of 1.94 Å, lengthens by 0.09 Å, its bond to Zr, of 2.02 Å, lengthens by 0.10 Å, and its bond to Na, of 2.19 Å, lengthens by 0.15 Å. The O moves 0.25 Å relative to those neighbours.", "At a charge of −2 the defect can capture an electron from the conduction-band bottom, which frees 3.79 eV. The atoms then move, by 2.9 amu^½ Å in mass-weighted distance, and give 1.34 eV to phonons, so the emission peaks at 2.46 eV. Of that relaxation, 0.24 eV is the correction for the cell's size, mostly for the ions' polarisation beyond it. The motion and its forces are only those within the cell. By the forces that set off that motion, the phonons' mean energy is 59 meV, and so the Huang–Rhys factor is 23. That makes the band 0.66 eV wide at half its height in the cold, and 0.73 eV at 300 K. The two states' parabolas cross 1.1 eV up, which is the classical barrier to capture without light. Any error in HSE06's gap passes into these energies. Stiff modes rule the phonons' mean energy, so the Huang–Rhys factor is a lower bound. The electron is taken from its band's edge, though by this method it first traps itself in this crystal, by 0.17 eV, which would lower the zero-phonon line by as much. In our tests of an earlier version of this method in GaN, emission peaks were 0.15 to 0.9 eV too low, or 4 to 26% of its gap.", "These further numbers aren't settled. A state at a charge of 0 isn't counted, since this method can't put a further, loosely held hole on the same footing as the trapped first one. If it is counted, then by r²SCAN's own states, at +1, 0, −1, −2 and −3, without the trapped one, (+1/0) lies 0.41 eV above the valence-band top, and (0/−1) lies 1.43 eV above the valence-band top.", "By this method a hole also traps itself in the perfect crystal, by 0.35 eV, so no more than the rest of its depth binds it to the defect. Whether a charge more positive than 0 is stable isn't known, since that turns on an energy that this method can't give.", "These numbers aren't settled, and are only for information. The charges that came out stable are +1, −1, −2 and −3. With the Fermi level at the valence-band top, the formation energy came out at 4.18 eV at a charge of +1 and 5.92 eV or less at 0. A bound isn't a run's energy, but that of the next charge with a weakly bound carrier added. Counted from the valence-band top, the runs put the level (+1/−1) at 0.92 eV.", "O₂ is taken as no richer than at 1000 K and 1 bar, and all else is at 0 K. With the Fermi level less than 2.37 eV below the conduction-band bottom its energy is below zero, so it would form until it had pushed the Fermi level back.", "The size correction reaches 1.7 eV in the first supercell, so the energy at a charge of −3 is less sure. The charge −2 is stable by only 0.08 eV, which is within this method's error, so it may not be stable at all. HSE06 often makes so wide a gap too narrow, by a few tenths of an eV or, in the widest, by over 2 eV, so levels may lie further from one edge or both than is given, and one just inside the true gap may be missed. The edges' error also passes into the formation energies of charged states, and of those with a shallow or localised carrier.", "The chemical potentials rest on energies at 0 K in r²SCAN, by our DFT code, of the elements, the host and any competing phases, each relaxed within its symmetry and searched for lower magnetic states in small cells. Those phases were picked from lists of known and predicted crystals by earlier calculations and learned potentials' estimates, so one may have been missed. Unmeasured cells that seem to be only the host with a little of the guest weren't counted.", "The potentials depend on a compound of which our lists have no measured structure. If it isn't really so stable, the defect would usually cost less.", "Between the charges +1 and −1 this Na's Bader charge changes by only 0.01 e, so the carriers that make that difference probably lie mostly on the host's atoms.", "Between the charges −1 and −3 this Na's Bader charge changes by only 0.01 e, so the carriers that make that difference probably lie mostly on the host's atoms."], "on HSE06": ["Our DFT code then relaxed the perfect cell and seven of the defect's structures in HSE06, on the same lattice. The perfect cell's atoms moved by up to 0.02 Å, which gained 0.10 eV, and the defect's structures were given the same moves beforehand. The valence-band top and the gap of 5.45 eV are HSE06's by our DFT code for the crystal's own cell, whose atoms were relaxed likewise, but on a k-mesh and with its symmetry kept. That widened the gap by 0.07 eV.", "At each structure's end our DFT code searched for a lower electronic state, with the net spin free. The atoms were held in that search, so it can miss a state that is lower only once they have moved. For the states that count it found none more than 0.03 eV lower.", "At a charge of +1 the defect was also relaxed from this hybrid's state at a charge of 0, with a further hole put on another O nearby, which gave no clearly lower state with that hole trapped.", "With r²SCAN, VASP also relaxed the states that are stable or nearly so in a larger supercell, of 144 atoms whose images lie 12.4 Å apart, and corrected them likewise. That changed their energies by +0.04 eV at +1, +0.10 eV at −1, +0.01 eV at −2 and +0.03 eV at −3. HSE06 wasn't run in that cell, and its energies at those charges are given the same changes. Any other charge takes the change of the nearest one that was repeated without a trapped carrier. Where its own hole is spread and not trapped, that state takes the change of the one without it.", "As the Fermi level rises through the gap, the defect's charge goes from +1 to 0, then −1, then −3. (+1/0) lies 0.73 eV above the valence-band top and 4.72 eV below the conduction-band bottom. (0/−1) lies 1.51 eV above the valence-band top and 3.94 eV below the conduction-band bottom. (−1/−3) lies 1.62 eV above the valence-band top and 3.83 eV below the conduction-band bottom. It takes more than one electron at once (negative U), and there the charge −2 lies 0.31 eV higher.", "Counting from the valence-band top, the study from r²SCAN's energies, in HSE06's gap of 5.38 eV on r²SCAN's structure, has (+1/−1) unsettled at 0.92 eV; (−1/−2) at 1.42 eV; (−2/−3) at 1.58 eV. That study's energy at a charge of −2 isn't plain r²SCAN's, whose self-interaction tends to spread a carrier. The trapped hole's energy is taken from its orbital, as calculated in the same structure without that carrier. Not all of that study's levels are settled.", "At a charge of −3, it has 7 O at 2.19 to 2.46 Å, where Zr had 7 O at 2.04 to 2.27 Å. At a charge of −1, it has 7 O at 2.19 to 2.41 Å, where Zr had 7 O at 2.04 to 2.27 Å, and one O atom has moved 0.9 Å off its site, and two O have formed a bond of 1.46 Å. At a charge of 0, with one unpaired electron and 86% of the atoms' spin on two O, it has 7 O at 2.15 to 2.41 Å, where Zr had 7 O at 2.04 to 2.27 Å, and lies 0.3 Å off the site, and one O atom has moved 1.1 Å off its site, and two O have formed a bond of 1.31 Å. At a charge of +1, it has 5 O at 2.05 to 2.18 Å, where Zr had 7 O at 2.04 to 2.27 Å (of which 2 O are now 2.54 Å away), and lies 0.7 Å off the site, and one O atom has moved 1.5 Å off its site, and two O have formed a bond of 1.38 Å.", "The defect's own relaxation in HSE06 gained 0.09 eV at +1, 0.08 eV at 0, 0.03 eV at −1, 0.02 eV at −2 and 0.01 eV at −3. With self-interaction taken out, the study in r²SCAN traps a hole 1.58 eV from the valence-band top, at a charge of −2. Methods can differ by half an eV or more on such a carrier, even on one structure.", "The following capture's numbers are only for information, and aren't settled, since one of its two states isn't counted as stable. At a charge of −1 the defect can capture an electron from the conduction-band bottom, which frees 3.52 eV. The atoms then move, by 8.0 amu^½ Å in mass-weighted distance, and give 3.88 eV to phonons, which is more than that, so it gives off no light. Of that relaxation, 0.26 eV is the correction for the cell's size, mostly for the ions' polarisation beyond it. The motion and its forces are only those within the cell. By the forces that set off that motion, the phonons' mean energy is 40 meV, and so the Huang–Rhys factor is 98. The two states' parabolas cross 0.01 eV up, which is the classical barrier to capture without light. Any error in HSE06's gap passes into these energies. This capture is at the level (−1/−2), 1.93 eV above the valence-band top and 3.52 eV below the conduction-band bottom. That isn't among the levels above, since the state at a charge of −2 misses being stable by 0.31 eV where it comes nearest. In that state, with one unpaired electron and 66% of the atoms' spin on one O, it has 7 O at 2.21 to 2.45 Å, where Zr had 7 O at 2.04 to 2.27 Å.", "HSE06 often makes so wide a gap too narrow, by a few tenths of an eV or, in the widest, by over 2 eV, so levels may lie further from one edge or both than is given, and one just inside the true gap may be missed.", "The search didn't go past a charge of +1, at which two O are bonded to each other. Such a state can often take a further hole, so a higher charge may be stable.", "The search can miss holes that are trapped on separate anions, and the hybrid was given a further start for them only where its notes say so, on one choice of atoms. So a state with several holes may lie lower than any here, by some tenths of an eV or more, which would move or add levels on the valence band's side."], "on DD-RSH-CAM": ["Our DFT code then relaxed the perfect cell and seven of the defect's structures in DD-RSH-CAM, on the same lattice. The perfect cell's atoms moved by up to 0.06 Å, which gained 0.20 eV, and the defect's structures were given the same moves beforehand. The valence-band top and the gap of 6.53 eV are DD-RSH-CAM's by our DFT code for the crystal's own cell, whose atoms were relaxed likewise, but on a k-mesh and with its symmetry kept. That widened the gap by 0.14 eV. DD-RSH-CAM's share of exact exchange falls from 100% at short range to 21% at long range, which is the inverse of the crystal's electronic permittivity, and is half way between at 0.3 Å. Where a band edge is made of d levels whose shell isn't full, DD-RSH-CAM's gap can be far too wide: by 1 to 3 eV in the monoxides from MnO to NiO (Liu et al., 2020, J. Phys.: Condens. Matter 32, 015502). In our tests it is 0.7 eV too wide in TiO₂, whose shell is empty, and in LiCoO₂, whose cobalt has no moment, it is 6.5 eV where HSE06 gives 4.2.", "At each structure's end our DFT code searched for a lower electronic state, with the net spin free. The atoms were held in that search, so it can miss a state that is lower only once they have moved. For the states that count it found none more than 0.03 eV lower.", "At a charge of +1 the defect was also relaxed from this hybrid's state at a charge of 0, with a further hole put on another O nearby, which gave no clearly lower state with that hole trapped.", "With r²SCAN, VASP also relaxed the states that are stable or nearly so in a larger supercell, of 144 atoms whose images lie 12.4 Å apart, and corrected them likewise. That changed their energies by +0.04 eV at +1, +0.10 eV at −1, +0.01 eV at −2 and +0.03 eV at −3. DD-RSH-CAM wasn't run in that cell, and its energies at those charges are given the same changes. Any other charge takes the change of the nearest one that was repeated without a trapped carrier. Where its own hole is spread and not trapped, that state takes the change of the one without it.", "As the Fermi level rises through the gap, the defect's charge goes from +1 to 0, then −1, then −3. (+1/0) lies 1.48 eV above the valence-band top and 5.05 eV below the conduction-band bottom. (0/−1) lies 2.29 eV above the valence-band top and 4.24 eV below the conduction-band bottom. (−1/−3) lies 2.36 eV above the valence-band top and 4.17 eV below the conduction-band bottom. It takes more than one electron at once, but there the charge −2 lies 0.09 eV higher, so near that a negative U isn't shown.", "Counting from the valence-band top, the study from r²SCAN's energies, in HSE06's gap of 5.4 eV, has (+1/−1) unsettled at 0.92 eV; (−1/−2) at 1.42 eV; (−2/−3) at 1.58 eV. That puts (−1/−2) 3.96 eV and (−2/−3) 3.79 eV below HSE06's conduction-band bottom. That study's energy at a charge of −2 isn't plain r²SCAN's, whose self-interaction tends to spread a carrier. The trapped hole's energy is taken from its orbital, as calculated in the same structure without that carrier. Not all of that study's levels are settled.", "At a charge of −3, it has 7 O at 2.19 to 2.47 Å, where Zr had 7 O at 2.04 to 2.28 Å. At a charge of −1, it has 7 O at 2.19 to 2.41 Å, where Zr had 7 O at 2.04 to 2.28 Å, and one O atom has moved 0.9 Å off its site, and two O have formed a bond of 1.45 Å. At a charge of 0, with one unpaired electron and 90% of the atoms' spin on two O, it has 7 O at 2.15 to 2.43 Å, where Zr had 7 O at 2.04 to 2.28 Å, and lies 0.3 Å off the site, and one O atom has moved 1.1 Å off its site, and two O have formed a bond of 1.30 Å. At a charge of +1, it has 5 O at 2.05 to 2.19 Å, where Zr had 7 O at 2.04 to 2.28 Å (of which 2 O are now 2.54 to 2.58 Å away), and lies 0.7 Å off the site, and one O atom has moved 1.5 Å off its site, and two O have formed a bond of 1.38 Å.", "The defect's own relaxation in DD-RSH-CAM gained 0.19 eV at +1, 0.14 eV at 0, 0.05 eV at −1, 0.07 eV at −2 and 0.03 eV at −3. With self-interaction taken out, the study in r²SCAN traps a hole 1.58 eV from the valence-band top, at a charge of −2. Methods can differ by half an eV or more on such a carrier, even on one structure.", "The following capture's numbers are only for information, and aren't settled, since one of its two states isn't counted as stable. At a charge of −1 the defect can capture an electron from the conduction-band bottom, which frees 4.08 eV. Its luminescence isn't settled, since a carrier has a wide orbital, which in so small a cell gains too much by exchange with itself, so these numbers are only for information. The atoms then move, by 6.4 amu^½ Å in mass-weighted distance, and give 4.23 eV to phonons, which is more than that, so it gives off no light. Of that relaxation, 0.27 eV is the correction for the cell's size, mostly for the ions' polarisation beyond it. The motion and its forces are only those within the cell. By the forces that set off that motion, the phonons' mean energy is 32 meV, and so the Huang–Rhys factor is 131. The two states' parabolas cross 0.00 eV up, which is the classical barrier to capture without light. Any error in DD-RSH-CAM's gap passes into these energies. This capture is at the level (−1/−2), 2.45 eV above the valence-band top and 4.08 eV below the conduction-band bottom. That isn't among the levels above, since the state at a charge of −2 misses being stable by 0.09 eV where it comes nearest. In that state, with one unpaired electron and 87% of the atoms' spin on one O, it has 7 O at 2.20 to 2.48 Å, where Zr had 7 O at 2.04 to 2.28 Å.", "The search can miss holes that are trapped on separate anions, and the hybrid was given a further start for them only where its notes say so, on one choice of atoms. So a state with several holes may lie lower than any here, by some tenths of an eV or more, which would move or add levels on the valence band's side."]}, "run_times": ["HSE06 single point, with a search for lower states, in our DFT code, 2 runs (72 atoms): 708 to 932 s each on 8 vCPUs (AMD EPYC, Intel Xeon).", "HSE06 relaxation, with a search for lower states, in our DFT code, 8 runs (72 atoms): 545 to 1,901 s each on 8 vCPUs (AMD EPYC, Intel Xeon).", "HSE06 band edges of the host in our DFT code (12 atoms): 26 s on 16 vCPUs (AMD EPYC).", "HSE06 relaxation of the host's own cell in our DFT code (12 atoms): 180 s on 8 vCPUs (Intel Xeon).", "HSE06 band edges of the host in our DFT code (12 atoms): 40 s on 8 vCPUs (AMD EPYC).", "DD-RSH-CAM single point, with a search for lower states, in our DFT code, 2 runs (72 atoms): 788 to 1,237 s each on 8 vCPUs (AMD EPYC).", "DD-RSH-CAM relaxation, with a search for lower states, in our DFT code, 8 runs (72 atoms): 1,132 to 8,741 s each on 8 vCPUs (AMD EPYC, Intel Xeon).", "DD-RSH-CAM band edges of the host in our DFT code (12 atoms): 32 s on 16 vCPUs (AMD EPYC).", "DD-RSH-CAM relaxation of the host's own cell in our DFT code (12 atoms): 278 s on 8 vCPUs (Intel Xeon).", "DD-RSH-CAM band edges of the host in our DFT code (12 atoms): 132 s on 8 vCPUs (AMD EPYC).", "HSE06 single point of a reference in our DFT code, 2 runs (1 to 2 atoms): 18 to 41 s each on 8 vCPUs (AMD EPYC).", "r²SCAN single point, with a search for lower states, in our DFT code, 5 runs (72 atoms): 55 to 186 s each on 8 vCPUs (AMD EPYC, Intel Xeon).", "r²SCAN single point of a reference in our DFT code, 2 runs (1 to 2 atoms): 4 to 8 s each on 8 vCPUs (AMD EPYC)."]}